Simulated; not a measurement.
{"formula": "CaPtIrO6", "space_group": "P-31c", "property": "electric field gradients and quadrupole couplings", "method": {"name": "r²SCAN", "program": "dft", "known_error": "These runs use the DFT code's usual PAW data, as the ground state did."}, "notes": ["The gradients are for atoms at rest. Vzz is the tensor's principal value of largest size. A coupling is the size of eQVzz/h, for the isotope's tabulated quadrupole moment Q (Stone, IAEA, INDC(NDS)-0833, 2021).", "Spin–orbit coupling is left out, which can move the gradients at and beside Pt and Ir. In our tests it moved some heavy elements' by next to nothing, and Bi's in Bi₂Se₃ by over half.", "The gradients are those of the magnetic state, whose order, uneven filling of the orbitals or slight distortion can give a site a gradient or an asymmetry that the structure's symmetry forbids. Where it makes a site's atoms differ, the largest is given. An NQR line leaves out the hyperfine field of that order, which would split it.", "The gradient at Ir depends on how its open d shell is filled, which spin–orbit coupling, left out here, can change. In our tests on four salts of Fe with nearly degenerate d orbitals, the splittings were mostly 1.6 to 3 times too large.", "The remaining notes are on the crystal's structure and ground state.", "The magnetic orders were compared without spin–orbit coupling, which is strong on Ir, and can change which is lowest.", "r²SCAN can choose the wrong magnetic order, or give one to a crystal that really has none."], "caution": "Some of these results are doubtful; see the notes after them.", "values": {"sites": {"Ca": {"Vzz_1e21_V_per_m2": -0.84, "asymmetry": 0.0, "isotope": "43Ca", "quadrupole_coupling_size_MHz": 0.832, "highest_NQR_line_MHz": 0.178}, "Pt": {"Vzz_1e21_V_per_m2": null}, "Ir": {"Vzz_1e21_V_per_m2": 10.9, "asymmetry": 0.0, "Vzz_axis": "along c", "isotope": "191Ir", "quadrupole_coupling_size_MHz": 216, "highest_NQR_line_MHz": 108}, "O": {"Vzz_1e21_V_per_m2": -8.31, "asymmetry": 0.87, "isotope": "17O", "quadrupole_coupling_size_MHz": 5.14, "highest_NQR_line_MHz": 1.39}}}, "structure": {"cell": {"a": 5.213, "c": 9.876}, "sites": [["Ca", "2b", 0, 0, 0], ["Pt", "2c", "1/3", "2/3", 0.25], ["Ir", "2d", "2/3", "1/3", 0.25], ["O", "12i", 0.0083, 0.3682, 0.6434]], "relaxed_in": "r²SCAN", "starting_structure": "a calculated one from the Alexandria database"}, "ground_state": {"method": "r²SCAN", "program": "dft", "energy_above_hull_meV_per_atom": 11, "magnetic_order": "antiferromagnetic"}, "notes_on_the_results": {"notes": ["In 10²¹ V/m², Vzz comes out as +1.48 (asymmetry 0.00) at Pt. That isn't given as a value, since it's what is left of large parts that cancel, on which our codes have disagreed.", "By Löwdin's projections in the DFT code, Ir's d orbitals hold 6.63 electrons, and dxy + dx²−y² − (dxz + dyz)/2 − dz² is −0.01, with z along the axis of Vzz. These counts move charge from anions to cations, so they compare only between sites with like neighbours, and to about 0.03 electron. A positive imbalance makes Vzz more positive, but uneven p orbitals, which aren't counted, often outweigh it.", "The gradient at Ir is less sure than the known error says.", "Where the asymmetry is near 1, Vzz's sign and axis say little.", "The remaining notes are on the crystal's structure and ground state.", "Without a U, the gap in r²SCAN of a compound with moments on an open d shell can be several times too narrow."]}, "run_times": {"this_property": ["r²SCAN single point with electric field gradients (18 atoms, 196 k-points, spin-polarised): 2.6 min on 4 vCPUs (Intel Xeon).", "r²SCAN single point (18 atoms, 196 k-points, spin-polarised): 23 s on 16 vCPUs (AMD EPYC).", "Together these used 17 vCPU-minutes."]}}